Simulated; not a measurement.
{"material": "amorphous La₀.₇Y₀.₃O₁.₂₉N₀.₁₄ on SiGe₃", "family": "amorphous insulators on silicon, germanium and other cubic channels", "design": {"channel": "SiGe3", "host": "La", "guest": "Y", "share": 0.3, "nitrogen": 0.1}, "what": "one periodic stack of amorphous La₀.₇Y₀.₃O₁.₂₉N₀.₁₄ and SiGe₃(001), with two interfaces", "formula": "La32Y14Ge64N8O73Si24", "method": "A stack is periodic, with two abrupt interfaces on SiGe₃(001), and has no native oxide, interlayer, hydrogen or fixed charge. The insulator has just enough extra anions to take the electrons of the faces' cut bonds. The channel is an unstrained, ordered cell of eight atoms, and not a random alloy. The insulator was melted and quenched between the faces by the learned potential PET-MAD, with every mass set to 25 u, under restraints that keep the channel whole, its back bonds free of anions, the anions apart and the film unpolarised. Then r²SCAN relaxed it for up to about eight steps at one k-point, with the channel's inner planes held, and lined up the two sides by the potentials at their atoms. The insulator's edges are medians over 6 cells of the glass alone, which PET-MAD quenched and r²SCAN relaxed. They are from PBE0 with 1/ε∞ of exact exchange, in one snapshot of PET-MAD's zero-point and 300 K vibrations. The channel's edges are HSE06's at r²SCAN's lattice, with the valence edge raised as spin–orbit coupling raises r²SCAN's. The code is our DFT code, but for the channel's lattice and spin–orbit shift and the glass's ε∞, which are VASP's.", "check_against_measurements": {"summary": "This method failed its check, against internal photoemission from one group on 12 channels and photoemission from seven groups on silicon. Between channels, a change in the insulator's conduction edge over the channel's valence edge was 0.68 eV off (root mean square), where 0.5 was allowed and predicting no change gives 0.70. A change of insulator was 0.69 eV off for electrons, against 0.64, and 0.87 for holes, against 0.92. Without silica, both were about twice as far off as predicting no change. Against internal photoemission, the conduction edges of insulators other than silica lay 0.5 eV too low on silicon, on average, and 0.5 eV too high on germanium. Barriers for holes were 0.7 eV too high on average, and Al₂O₃'s and HfO₂'s on silicon 0.9 to 2.3 eV too high. Nine of the alloy channels weren't compared, SiGe among them. The channel's gap, which the barrier for electrons subtracts, is unchecked, as are the density, the permittivity and the bonds.", "properties": {}}, "caveats": ["The potential feels no long-range field, and it sets where the ions near the interface end up, and so the interface's dipole. Melting eight pairs again in r²SCAN moved their mean barriers by up to 0.7 eV, and the standard errors leave that out.", "A stack has a gap if r²SCAN gives it over 0.3 eV at its one k-point. The others are averaged in, and the mean is unsound if they are the majority.", "By our own rule, a cell is partly crystallised if its cations' strongest Bragg peak is over half a perfect crystal's. Glassy ones have 0.15 to 0.4 of it, and some lie between.", "The hybrid's gaps of these glasses can miss those of real films by about 2 eV either way. Silica's is 9.9 eV against a measured 8.9 (Afanas'ev and Stesmans, 2000)."], "this_stack": {"electron_barrier_ev": 2.148, "hole_barrier_ev": 0.677, "r2scan_gap_at_one_k_point_ev": 1.018}, "mean_of_all_stacks": {"electron_barrier_ev": 1.809, "hole_barrier_ev": 1.017, "percent_with_a_gap": 50.0}, "partly_crystallised": false, "strongest_bragg_peak_of_the_cations": 0.368, "mean_atom_of_the_channel_faces": {"bonds_to_insulator_anions": 2.0, "bonds_to_insulator_cations": 0.0, "bonds_along_the_face": 0.0, "share_with_under_four_bonds": 0.0}, "largest_force_left_ev_angstrom": 0.088, "quench_ps": 14.4, "structure_from_learned_potential": {"lattice_angstrom": [[11.229, 0.0, 0.0], [0.0, 11.229, 0.0], [0.0, 0.0, 33.117]], "sites_fractional": [["Ge", 0.9884, 0.9756, 0.4187], ["Ge", 0.2715, 0.2663, 0.4247], ["Ge", 0.025, 0.4929, 0.4251], ["Ge", 0.2323, 0.7265, 0.425], ["Ge", 0.5283, 0.0058, 0.4266], ["Ge", 0.7365, 0.2269, 0.4212], ["Ge", 0.4925, 0.4632, 0.4258], ["Ge", 0.7647, 0.7666, 0.4184], ["Ge", 0.3747, 0.1138, 0.385], ["Ge", 0.3799, 0.6129, 0.3843], ["Ge", 0.8757, 0.1184, 0.3787], ["Ge", 0.8743, 0.6074, 0.3838], ["Si", 0.1365, 0.3707, 0.3793], ["Si", 0.1296, 0.8656, 0.38], ["Si", 0.6244, 0.3651, 0.3799], ["Si", 0.6283, 0.8787, 0.3777], ["Si", 0.2495, 0.9956, 0.3407], ["Si", 0.252, 0.5006, 0.3393], ["Si", 0.7496, 0.9994, 0.3373], ["Si", 0.7456, 0.4932, 0.3402], ["Ge", 0.0026, 0.2513, 0.3395], ["Ge", 0.9975, 0.7429, 0.3404], ["Ge", 0.4958, 0.2436, 0.3399], ["Ge", 0.4978, 0.7483, 0.3406], ["Ge", 0.1264, 0.1236, 0.2967], ["Ge", 0.3736, 0.3764, 0.2967], ["Ge", 0.1264, 0.6236, 0.2967], ["Ge", 0.3736, 0.8764, 0.2967], ["Ge", 0.6264, 0.1236, 0.2967], ["Ge", 0.8736, 0.3764, 0.2967], ["Ge", 0.6264, 0.6236, 0.2967], ["Ge", 0.8736, 0.8764, 0.2967], ["Ge", 0.0014, 0.9986, 0.2534], ["Ge", 0.2486, 0.2514, 0.2534], ["Ge", 0.0014, 0.4986, 0.2534], ["Ge", 0.2486, 0.7514, 0.2534], ["Ge", 0.5014, 0.9986, 0.2534], ["Ge", 0.7486, 0.2514, 0.2534], ["Ge", 0.5014, 0.4986, 0.2534], ["Ge", 0.7486, 0.7514, 0.2534], ["Ge", 0.3736, 0.1236, 0.211], ["Ge", 0.3736, 0.6236, 0.211], ["Ge", 0.8736, 0.1236, 0.211], ["Ge", 0.8736, 0.6236, 0.211], ["Si", 0.1264, 0.3764, 0.211], ["Si", 0.1264, 0.8764, 0.211], ["Si", 0.6264, 0.3764, 0.211], ["Si", 0.6264, 0.8764, 0.211], ["Si", 0.2486, 0.9986, 0.1695], ["Si", 0.2486, 0.4986, 0.1695], ["Si", 0.7486, 0.9986, 0.1695], ["Si", 0.7486, 0.4986, 0.1695], ["Ge", 0.0014, 0.2514, 0.1695], ["Ge", 0.0014, 0.7514, 0.1695], ["Ge", 0.5014, 0.2514, 0.1695], ["Ge", 0.5014, 0.7514, 0.1695], ["Ge", 0.1264, 0.1236, 0.1272], ["Ge", 0.3736, 0.3764, 0.1272], ["Ge", 0.1264, 0.6236, 0.1272], ["Ge", 0.3736, 0.8764, 0.1272], ["Ge", 0.6264, 0.1236, 0.1272], ["Ge", 0.8736, 0.3764, 0.1272], ["Ge", 0.6264, 0.6236, 0.1272], ["Ge", 0.8736, 0.8764, 0.1272], ["Ge", 0.9979, 0.0017, 0.0843], ["Ge", 0.2463, 0.2564, 0.0834], ["Ge", 0.9998, 0.5011, 0.0814], ["Ge", 0.2489, 0.7529, 0.0818], ["Ge", 0.5016, 0.9987, 0.0814], ["Ge", 0.7463, 0.2553, 0.0817], ["Ge", 0.5027, 0.5026, 0.0831], ["Ge", 0.7433, 0.7539, 0.0842], ["Ge", 0.3678, 0.1273, 0.0405], ["Ge", 0.386, 0.6336, 0.0395], ["Ge", 0.8724, 0.1238, 0.0401], ["Ge", 0.8603, 0.6253, 0.0415], ["Si", 0.1355, 0.3875, 0.0384], ["Si", 0.1196, 0.8805, 0.0416], ["Si", 0.631, 0.3909, 0.0385], ["Si", 0.6242, 0.8701, 0.0381], ["Si", 0.2196, 0.0218, 0.0012], ["Si", 0.2809, 0.5017, 0.9977], ["Si", 0.7669, 0.9752, 0.0003], ["Si", 0.7299, 0.5344, 0.9926], ["Ge", 0.0263, 0.2343, 0.0005], ["Ge", 0.9698, 0.7711, 0.0019], ["Ge", 0.4754, 0.2855, 0.0019], ["Ge", 0.527, 0.7254, 0.9885], ["Y", 0.4156, 0.0896, 0.8272], ["N", 0.1443, 0.4809, 0.7024], ["O", 0.3288, 0.4779, 0.5346], ["N", 0.6322, 0.6202, 0.9672], ["O", 0.4634, 0.7948, 0.9441], ["N", 0.0663, 0.5833, 0.5732], ["Y", 0.3692, 0.7799, 0.7547], ["La", 0.8461, 0.1144, 0.7583], ["O", 0.8902, 0.2435, 0.8152], ["La", 0.8448, 0.5958, 0.6758], ["La", 0.4904, 0.7059, 0.493], ["O", 0.0798, 0.9066, 0.9008], ["O", 0.1389, 0.9387, 0.6313], ["Y", 0.515, 0.5894, 0.6886], ["O", 0.1968, 0.0893, 0.8246], ["N", 0.6031, 0.6742, 0.5492], ["O", 0.2203, 0.2325, 0.7095], ["La", 0.8486, 0.7753, 0.798], ["La", 0.6795, 0.8199, 0.6009], ["O", 0.6996, 0.0356, 0.9621], ["La", 0.2223, 0.0679, 0.7496], ["O", 0.6436, 0.1102, 0.446], ["La", 0.4524, 0.7814, 0.8664], ["La", 0.2628, 0.4005, 0.7564], ["La", 0.2404, 0.9919, 0.4968], ["Y", 0.7503, 0.2872, 0.6617], ["O", 0.8186, 0.4734, 0.9596], ["Y", 0.7688, 0.6285, 0.5188], ["O", 0.7633, 0.2514, 0.5927], ["O", 0.8081, 0.1429, 0.8954], ["O", 0.8717, 0.8772, 0.4379], ["La", 0.7581, 0.2585, 0.9473], ["N", 0.0969, 0.4009, 0.8027], ["O", 0.8696, 0.8868, 0.9806], ["O", 0.3428, 0.1099, 0.633], ["La", 0.5671, 0.5377, 0.792], ["O", 0.5316, 0.9279, 0.6342], ["La", 0.6251, 0.8967, 0.7078], ["O", 0.5444, 0.2918, 0.5419], ["O", 0.8686, 0.9151, 0.6181], ["O", 0.2831, 0.9527, 0.964], ["O", 0.8397, 0.1175, 0.5153], ["O", 0.231, 0.5818, 0.9609], ["O", 0.679, 0.0012, 0.5629], ["O", 0.7591, 0.5772, 0.8164], ["O", 0.8719, 0.3099, 0.721], ["O", 0.8106, 0.2978, 0.4613], ["Y", 0.0443, 0.2934, 0.6845], ["La", 0.1996, 0.5495, 0.6398], ["La", 0.4875, 0.0132, 0.9476], ["O", 0.9397, 0.9473, 0.8288], ["Y", 0.1357, 0.8972, 0.8384], ["O", 0.8473, 0.7907, 0.5411], ["Y", 0.3691, 0.3037, 0.5136], ["O", 0.9744, 0.2817, 0.9526], ["La", 0.3621, 0.2981, 0.6635], ["O", 0.8196, 0.9089, 0.7364], ["O", 0.7927, 0.4548, 0.5463], ["O", 0.6689, 0.7232, 0.6655], ["O", 0.1782, 0.3323, 0.6279], ["O", 0.4682, 0.2572, 0.8586], ["O", 0.422, 0.9492, 0.7208], ["O", 0.0565, 0.7353, 0.8051], ["O", 0.6025, 0.1042, 0.7983], ["La", 0.8738, 0.9402, 0.8964], ["O", 0.2811, 0.6095, 0.779], ["O", 0.2702, 0.7606, 0.4769], ["La", 0.1047, 0.6732, 0.7328], ["O", 0.1162, 0.6215, 0.4387], ["O", 0.0166, 0.7147, 0.6619], ["O", 0.7624, 0.7875, 0.8687], ["O", 0.4929, 0.9296, 0.4721], ["La", 0.9868, 0.945, 0.6792], ["O", 0.5637, 0.5318, 0.4672], ["Y", 0.7293, 0.2835, 0.5247], ["O", 0.9608, 0.1469, 0.6434], ["Y", 0.8711, 0.0983, 0.585], ["O", 0.1791, 0.8739, 0.7224], ["N", 0.0215, 0.2363, 0.5536], ["O", 0.0276, 0.43, 0.4744], ["Y", 0.9591, 0.4053, 0.5832], ["N", 0.5526, 0.7058, 0.7484], ["O", 0.9561, 0.5457, 0.8808], ["La", 0.8863, 0.4305, 0.7795], ["O", 0.5117, 0.5755, 0.8612], ["O", 0.4742, 0.4211, 0.727], ["O", 0.0238, 0.0965, 0.7277], ["O", 0.4124, 0.4941, 0.6359], ["O", 0.9154, 0.4141, 0.6462], ["O", 0.1308, 0.1224, 0.9837], ["La", 0.5703, 0.4541, 0.5942], ["O", 0.0489, 0.0362, 0.463], ["La", 0.692, 0.2313, 0.8447], ["La", 0.166, 0.1287, 0.595], ["Y", 0.1938, 0.7895, 0.9367], ["O", 0.3452, 0.699, 0.6852], ["O", 0.549, 0.269, 0.6325], ["O", 0.6668, 0.3786, 0.8974], ["Y", 0.002, 0.2233, 0.4889], ["O", 0.129, 0.9443, 0.5466], ["O", 0.0205, 0.709, 0.956], ["O", 0.6977, 0.7434, 0.4667], ["La", 0.5144, 0.1084, 0.5917], ["O", 0.3781, 0.1996, 0.772], ["O", 0.6697, 0.3539, 0.7851], ["O", 0.1736, 0.407, 0.8889], ["O", 0.5255, 0.2331, 0.9537], ["N", 0.3864, 0.3593, 0.4469], ["O", 0.3515, 0.8875, 0.8123], ["La", 0.1661, 0.565, 0.5133], ["O", 0.9016, 0.6195, 0.7421], ["O", 0.3709, 0.3966, 0.9795], ["O", 0.3321, 0.1252, 0.5435], ["O", 0.2535, 0.7437, 0.8774], ["O", 0.6717, 0.4726, 0.6575], ["O", 0.6809, 0.1431, 0.7072], ["La", 0.3291, 0.9011, 0.6602], ["La", 0.7514, 0.587, 0.8883], ["La", 0.0402, 0.4848, 0.9381], ["O", 0.4769, 0.9854, 0.8832], ["La", 0.0764, 0.2512, 0.8498], ["O", 0.2122, 0.2142, 0.4725], ["La", 0.4564, 0.4013, 0.9016], ["La", 0.1472, 0.5711, 0.8412], ["Y", 0.5573, 0.2351, 0.7495], ["La", 0.7476, 0.9461, 0.5007], ["La", 0.0225, 0.7999, 0.586]]}, "structure_after_r2scan": {"lattice_angstrom": [[11.229, 0.0, 0.0], [0.0, 11.229, 0.0], [0.0, 0.0, 33.117]], "sites_fractional": [["Ge", 0.9878, 0.976, 0.4194], ["Ge", 0.2705, 0.2692, 0.4239], ["Ge", 0.0259, 0.4993, 0.4237], ["Ge", 0.232, 0.73, 0.4241], ["Ge", 0.5266, 0.0065, 0.4254], ["Ge", 0.7353, 0.2287, 0.4217], ["Ge", 0.4944, 0.4635, 0.4237], ["Ge", 0.767, 0.7674, 0.42], ["Ge", 0.3719, 0.1142, 0.3848], ["Ge", 0.3798, 0.6153, 0.3842], ["Ge", 0.8753, 0.1189, 0.3797], ["Ge", 0.8723, 0.609, 0.3844], ["Si", 0.1357, 0.3735, 0.379], ["Si", 0.1282, 0.8681, 0.3798], ["Si", 0.6264, 0.3652, 0.3791], ["Si", 0.6312, 0.8781, 0.3784], ["Si", 0.2491, 0.996, 0.3398], ["Si", 0.2527, 0.5018, 0.3388], ["Si", 0.7503, 0.0002, 0.3373], ["Si", 0.7467, 0.4942, 0.3396], ["Ge", 0.0022, 0.2514, 0.3394], ["Ge", 0.9972, 0.7428, 0.3402], ["Ge", 0.4957, 0.2435, 0.3396], ["Ge", 0.4992, 0.7496, 0.3403], ["Ge", 0.1264, 0.1236, 0.2967], ["Ge", 0.3736, 0.3764, 0.2967], ["Ge", 0.1264, 0.6236, 0.2967], ["Ge", 0.3736, 0.8764, 0.2967], ["Ge", 0.6264, 0.1236, 0.2967], ["Ge", 0.8736, 0.3764, 0.2967], ["Ge", 0.6264, 0.6236, 0.2967], ["Ge", 0.8736, 0.8764, 0.2967], ["Ge", 0.0014, 0.9986, 0.2534], ["Ge", 0.2486, 0.2514, 0.2534], ["Ge", 0.0014, 0.4986, 0.2534], ["Ge", 0.2486, 0.7514, 0.2534], ["Ge", 0.5014, 0.9986, 0.2534], ["Ge", 0.7486, 0.2514, 0.2534], ["Ge", 0.5014, 0.4986, 0.2534], ["Ge", 0.7486, 0.7514, 0.2534], ["Ge", 0.3736, 0.1236, 0.211], ["Ge", 0.3736, 0.6236, 0.211], ["Ge", 0.8736, 0.1236, 0.211], ["Ge", 0.8736, 0.6236, 0.211], ["Si", 0.1264, 0.3764, 0.211], ["Si", 0.1264, 0.8764, 0.211], ["Si", 0.6264, 0.3764, 0.211], ["Si", 0.6264, 0.8764, 0.211], ["Si", 0.2486, 0.9986, 0.1695], ["Si", 0.2486, 0.4986, 0.1695], ["Si", 0.7486, 0.9986, 0.1695], ["Si", 0.7486, 0.4986, 0.1695], ["Ge", 0.0014, 0.2514, 0.1695], ["Ge", 0.0014, 0.7514, 0.1695], ["Ge", 0.5014, 0.2514, 0.1695], ["Ge", 0.5014, 0.7514, 0.1695], ["Ge", 0.1264, 0.1236, 0.1272], ["Ge", 0.3736, 0.3764, 0.1272], ["Ge", 0.1264, 0.6236, 0.1272], ["Ge", 0.3736, 0.8764, 0.1272], ["Ge", 0.6264, 0.1236, 0.1272], ["Ge", 0.8736, 0.3764, 0.1272], ["Ge", 0.6264, 0.6236, 0.1272], ["Ge", 0.8736, 0.8764, 0.1272], ["Ge", 0.9967, 0.0027, 0.0851], ["Ge", 0.2458, 0.2563, 0.0841], ["Ge", 0.9993, 0.5013, 0.0825], ["Ge", 0.2483, 0.7532, 0.0826], ["Ge", 0.5003, 0.9998, 0.0823], ["Ge", 0.7451, 0.2555, 0.0825], ["Ge", 0.5003, 0.5051, 0.0837], ["Ge", 0.7434, 0.7539, 0.085], ["Ge", 0.3677, 0.1276, 0.0415], ["Ge", 0.383, 0.6356, 0.0396], ["Ge", 0.8702, 0.1241, 0.0412], ["Ge", 0.8605, 0.6246, 0.0426], ["Si", 0.133, 0.3868, 0.0396], ["Si", 0.1194, 0.8812, 0.0428], ["Si", 0.6299, 0.3925, 0.0397], ["Si", 0.6232, 0.8715, 0.0398], ["Si", 0.2195, 0.0228, 0.0026], ["Si", 0.2772, 0.4998, 0.9992], ["Si", 0.7649, 0.9766, 0.0018], ["Si", 0.7286, 0.5354, 0.994], ["Ge", 0.0223, 0.235, 0.0023], ["Ge", 0.9688, 0.772, 0.0037], ["Ge", 0.475, 0.2856, 0.0035], ["Ge", 0.5271, 0.7299, 0.9899], ["Y", 0.4008, 0.0964, 0.8261], ["N", 0.1328, 0.4982, 0.7009], ["O", 0.3476, 0.5039, 0.5291], ["N", 0.6307, 0.6226, 0.9703], ["O", 0.466, 0.8003, 0.946], ["N", 0.067, 0.602, 0.5695], ["Y", 0.358, 0.7932, 0.7541], ["La", 0.8288, 0.1339, 0.7542], ["O", 0.8741, 0.255, 0.813], ["La", 0.8374, 0.605, 0.6743], ["La", 0.4851, 0.6883, 0.4952], ["O", 0.0699, 0.9115, 0.9016], ["O", 0.1369, 0.9436, 0.6294], ["Y", 0.5061, 0.6054, 0.6877], ["O", 0.1813, 0.0949, 0.8228], ["N", 0.6016, 0.6714, 0.5511], ["O", 0.2098, 0.2499, 0.7069], ["La", 0.8335, 0.7875, 0.7974], ["La", 0.6714, 0.8314, 0.6016], ["O", 0.6983, 0.0373, 0.9638], ["La", 0.2067, 0.0857, 0.7484], ["O", 0.6386, 0.1139, 0.4447], ["La", 0.441, 0.7866, 0.8647], ["La", 0.2502, 0.4161, 0.7545], ["La", 0.2474, 0.0041, 0.496], ["Y", 0.7255, 0.3082, 0.6594], ["O", 0.8148, 0.4739, 0.961], ["Y", 0.7744, 0.6345, 0.5216], ["O", 0.74, 0.2343, 0.5945], ["O", 0.7957, 0.1508, 0.8941], ["O", 0.8732, 0.8775, 0.4396], ["La", 0.7509, 0.263, 0.9462], ["N", 0.083, 0.4128, 0.8006], ["O", 0.8668, 0.8861, 0.9834], ["O", 0.3343, 0.1286, 0.6321], ["La", 0.5531, 0.5472, 0.7913], ["O", 0.5266, 0.9446, 0.6357], ["La", 0.6153, 0.9093, 0.7085], ["O", 0.5447, 0.3097, 0.5411], ["O", 0.8607, 0.9257, 0.6181], ["O", 0.2796, 0.9563, 0.9646], ["O", 0.8327, 0.118, 0.515], ["O", 0.2263, 0.5755, 0.9619], ["O", 0.6598, 0.0018, 0.5607], ["O", 0.7459, 0.5863, 0.8161], ["O", 0.8563, 0.3311, 0.7177], ["O", 0.8046, 0.3003, 0.4625], ["Y", 0.0306, 0.3054, 0.682], ["La", 0.188, 0.5808, 0.6412], ["La", 0.4847, 0.0168, 0.9451], ["O", 0.9289, 0.9541, 0.8306], ["Y", 0.1239, 0.9038, 0.8383], ["O", 0.8389, 0.802, 0.5428], ["Y", 0.3741, 0.3173, 0.5117], ["O", 0.9694, 0.282, 0.955], ["La", 0.3443, 0.3229, 0.6596], ["O", 0.8056, 0.9254, 0.7381], ["O", 0.7955, 0.4618, 0.5503], ["O", 0.663, 0.7397, 0.6667], ["O", 0.1553, 0.3581, 0.6233], ["O", 0.4543, 0.2571, 0.8614], ["O", 0.409, 0.9671, 0.7227], ["O", 0.0425, 0.7443, 0.8054], ["O", 0.583, 0.115, 0.7965], ["La", 0.8622, 0.9484, 0.8956], ["O", 0.2709, 0.6215, 0.7797], ["O", 0.2715, 0.7654, 0.4752], ["La", 0.0912, 0.6886, 0.7341], ["O", 0.111, 0.6312, 0.4379], ["O", 0.0101, 0.7242, 0.6595], ["O", 0.7477, 0.7956, 0.8696], ["O", 0.4915, 0.9331, 0.471], ["La", 0.984, 0.9569, 0.6774], ["O", 0.5668, 0.526, 0.4658], ["Y", 0.7322, 0.2936, 0.5277], ["O", 0.9783, 0.15, 0.6383], ["Y", 0.867, 0.1018, 0.584], ["O", 0.1612, 0.8904, 0.7225], ["N", 0.01, 0.2457, 0.5512], ["O", 0.0232, 0.4374, 0.4728], ["Y", 0.9767, 0.4165, 0.5839], ["N", 0.5404, 0.7181, 0.7495], ["O", 0.9464, 0.5502, 0.8818], ["La", 0.873, 0.4441, 0.7779], ["O", 0.4999, 0.5804, 0.8621], ["O", 0.4604, 0.4333, 0.7247], ["O", 0.009, 0.1182, 0.7245], ["O", 0.3986, 0.5221, 0.6343], ["O", 0.8979, 0.4207, 0.6428], ["O", 0.1281, 0.1238, 0.987], ["La", 0.5528, 0.4807, 0.5904], ["O", 0.052, 0.0422, 0.4617], ["La", 0.6769, 0.2402, 0.8429], ["La", 0.1601, 0.137, 0.5932], ["Y", 0.1832, 0.7975, 0.9364], ["O", 0.3368, 0.7201, 0.6861], ["O", 0.5332, 0.2942, 0.6325], ["O", 0.6571, 0.3839, 0.8973], ["Y", 0.9954, 0.2263, 0.4874], ["O", 0.1332, 0.9568, 0.5451], ["O", 0.0192, 0.7085, 0.9585], ["O", 0.7003, 0.7389, 0.4677], ["La", 0.5143, 0.1273, 0.5924], ["O", 0.3595, 0.2184, 0.7737], ["O", 0.6523, 0.3614, 0.7831], ["O", 0.1662, 0.4123, 0.888], ["O", 0.5232, 0.234, 0.9556], ["N", 0.3889, 0.3595, 0.4447], ["O", 0.3367, 0.8958, 0.8129], ["La", 0.1657, 0.5736, 0.5114], ["O", 0.8887, 0.6362, 0.7411], ["O", 0.3701, 0.3961, 0.9821], ["O", 0.335, 0.141, 0.5416], ["O", 0.2433, 0.7473, 0.8782], ["O", 0.6577, 0.4949, 0.6556], ["O", 0.6654, 0.1601, 0.7055], ["La", 0.3249, 0.9215, 0.6604], ["La", 0.7411, 0.5932, 0.8875], ["La", 0.0355, 0.4841, 0.9372], ["O", 0.4672, 0.9897, 0.8819], ["La", 0.0627, 0.2606, 0.846], ["O", 0.2098, 0.2241, 0.4718], ["La", 0.4436, 0.4065, 0.9017], ["La", 0.136, 0.5787, 0.8406], ["Y", 0.5365, 0.2455, 0.7478], ["La", 0.73, 0.9524, 0.4998], ["La", 0.0183, 0.8127, 0.5838]]}, "definitions": "The barrier for holes is the channel's valence edge less the insulator's, and that for electrons is the insulator's conduction edge less the channel's. By our own rule, the glass's valence edge passes over one filled level for every 20 anions, which in oxides usually puts it 0.2 to 0.7 eV under the highest, and with nitrogen can put it further. Its conduction edge passes over up to as many empty levels that are spread over fewer than ten atoms.", "run_times": ["r²SCAN and HSE06 on the channel's crystal in our DFT code (8 atoms): 227 s on 16 vCPUs (AMD EPYC).", "melt, quench and vibrations of the glass with PET-MAD, 6 runs (97 atoms): 717 to 2,381 s each on 4 vCPUs (AMD EPYC, Intel Xeon).", "r²SCAN relaxation of the glass in our DFT code, 6 runs (97 atoms): 294 to 892 s each on 16 vCPUs (AMD EPYC, Intel Xeon).", "levels of the glass in our DFT code, once with HSE06 and twice with dielectric-dependent PBE0, 6 runs (97 atoms): 298 to 905 s each on 16 vCPUs (AMD EPYC, Intel Xeon).", "melt and quench of the insulator on the channel with PET-MAD, 10 runs (215 atoms): 1,024 to 1,356 s each on 16 vCPUs (AMD EPYC).", "r²SCAN relaxation of the stack in our DFT code, 10 runs (215 atoms): 287 to 851 s each on 16 vCPUs (AMD EPYC, Intel Xeon)."]}